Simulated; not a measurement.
{"formula": "Er2O2(CN2)", "space_group": "P-3m1", "property": "phonon spectrum", "method": {"name": "harmonic phonons by finite displacements in r²SCAN", "program": "Our DFT code for the forces and phonopy 4.13 for the interpolation, with our own scripts for the force constants and sums", "known_error": "In our tests of r²SCAN on insulators without moments, the highest optical frequency at Γ, without any longitudinal shift, was typically 1.3% from the measured one (91 crystals) and the entropy at 298 K 1.2% (62), with nine in ten within about 6 and 4%, but one soft polar mode was 30% too low."}, "notes": ["The force constants are from frozen waves at 8 distinct wavevectors, on a superlattice that is at least 14 Å across.", "The LO–TO splitting is from Born charges and ε∞ found by perturbation theory in our DFT code with r²SCAN.", "The optical frequencies at Γ are without the shift of the longitudinal modes.", "The sums over the modes are given whether or not the crystal survives to each temperature, and leave out anharmonicity and thermal expansion.", "The sums also lack the part of the 4f electrons that are held in the core.", "An instability between the calculated wavevectors could be missed, as could a weak one to a uniform strain.", "The Debye temperature is that of a Debye spectrum with the same mean frequency, and can lie far from the usual one, which rests on the sound waves.", "The dispersion's lines are in the reciprocal axes of the conventional cell, and run from Γ up to the wave that doubles the primitive cell. A point with * is interpolated, which is least sure for the lowest branches, and can make a real mode imaginary. At ζ = 0 the longitudinal modes have their shift for that direction.", "Our tests of these vibrations against measurement had no crystal with a partly filled 4f shell in the core.", "The remaining notes are on the crystal's structure and ground state.", "Er is calculated as trivalent, with its 4f electrons held in the core, so their moment and levels are left out. Its PAW file is pslibrary's, regenerated with an added f projector that was set by agreement with VASP.", "The gap in r²SCAN is usually too narrow, but the 4f levels that are left out, above all Pr's and Tb's, can really lie inside a wide gap, and make the real one narrower still."], "structure": {"cell": {"a": 3.656, "c": 8.11}, "sites": [["Er", "2d", "1/3", "2/3", 0.3237], ["C", "1a", 0, 0, 0], ["O", "2d", "1/3", "2/3", 0.6025], ["N", "2c", 0, 0, 0.1512]], "relaxed_in": "r²SCAN", "starting_structure": "a calculated one from the Materials Project"}, "values": {"has_imaginary_modes": false, "highest_frequency_cm-1": 2236, "optical_frequencies_at_gamma_cm-1": [96, 96, 192, 197, 197, 217, 217, 262, 442, 442, 459, 499, 508, 508, 654, 654, 1331, 2141], "highest_longitudinal_frequency_at_gamma_cm-1": 2236, "frequencies_at_zone_boundary_cm-1": {"A": [15, 15, 95, 95, 104, 145, 196, 196, 217, 217, 339, 443, 443, 500, 507, 507, 570, 654, 654, 1331, 2236], "M": [94, 116, 125, 132, 188, 202, 210, 226, 238, 258, 263, 396, 397, 418, 512, 555, 600, 659, 674, 1328, 2057], "L": [95, 104, 128, 132, 190, 208, 209, 227, 240, 247, 272, 389, 396, 427, 512, 559, 594, 659, 674, 1328, 2058]}, "dispersion_cm-1": {"(ζ, 0, 0)": {"ζ = 0": [0, 0, 0, 96, 96, 192, 197, 217, 217, 253, 262, 442, 459, 499, 508, 508, 571, 654, 669, 1331, 2141], "ζ = 1/8*": [25, 35, 69, 103, 118, 186, 199, 221, 221, 251, 265, 435, 436, 485, 507, 529, 577, 655, 670, 1330, 2126], "ζ = 1/4": [64, 65, 116, 126, 154, 174, 203, 228, 231, 243, 266, 407, 419, 459, 510, 552, 586, 657, 671, 1329, 2094], "ζ = 3/8*": [87, 97, 128, 137, 181, 186, 208, 231, 235, 247, 264, 395, 402, 432, 512, 557, 595, 658, 673, 1328, 2067], "ζ = 1/2": [94, 116, 125, 132, 188, 202, 210, 226, 238, 258, 263, 396, 397, 418, 512, 555, 600, 659, 674, 1328, 2057]}, "(ζ, ζ, 0)": {"ζ = 0": [0, 0, 0, 96, 96, 192, 197, 217, 217, 253, 262, 442, 459, 499, 508, 508, 571, 654, 669, 1331, 2141], "ζ = 1/6*": [74, 82, 123, 137, 161, 172, 205, 232, 234, 241, 264, 400, 419, 448, 510, 564, 581, 658, 671, 1329, 2084], "ζ = 1/4": [103, 116, 126, 160, 182, 186, 210, 224, 247, 248, 264, 387, 399, 416, 522, 576, 578, 662, 671, 1328, 2057], "ζ = 1/3*": [116, 116, 133, 179, 185, 185, 214, 214, 253, 259, 259, 389, 394, 394, 531, 577, 577, 668, 668, 1327, 2049], "ζ = 1/2": [94, 116, 125, 132, 188, 202, 210, 226, 238, 258, 263, 396, 397, 418, 512, 555, 600, 659, 674, 1328, 2057]}, "(0, 0, ζ)": {"ζ = 0": [0, 0, 0, 96, 96, 192, 197, 197, 217, 217, 332, 442, 442, 499, 508, 508, 570, 654, 654, 1331, 2236], "ζ = 1/8*": [6, 6, 31, 96, 96, 187, 197, 197, 217, 217, 333, 442, 442, 499, 507, 507, 570, 654, 654, 1331, 2236], "ζ = 1/4*": [11, 11, 62, 96, 96, 174, 197, 197, 217, 217, 336, 442, 442, 499, 507, 507, 570, 654, 654, 1331, 2236], "ζ = 3/8*": [14, 14, 89, 95, 95, 157, 196, 196, 217, 217, 338, 442, 442, 499, 507, 507, 570, 654, 654, 1331, 2236], "ζ = 1/2": [15, 15, 95, 95, 104, 145, 196, 196, 217, 217, 339, 443, 443, 500, 507, 507, 570, 654, 654, 1331, 2236]}}, "density_of_states": {"bin_width_cm-1": 200, "percent_of_modes": [29, 29, 23, 10, 0, 0, 5, 0, 0, 0, 5, 0]}, "mean_frequency_cm-1": 458, "mean_frequency_by_element_cm-1": {"Er": 146, "C": 859, "O": 465, "N": 562}, "debye_temperature_of_the_mean_frequency_K": 878, "widest_gap_cm-1": 718, "branch_groups": [{"branches": 11, "range_cm-1": [0, 339], "kinetic_energy_percent": {"Er": 53, "N": 35}}, {"branches": 6, "range_cm-1": [383, 600], "kinetic_energy_percent": {"O": 92}}, {"branches": 2, "range_cm-1": [654, 674], "kinetic_energy_percent": {"C": 65, "N": 34}}, {"branches": 1, "range_cm-1": [1326, 1331], "kinetic_energy_percent": {"N": 100}}, {"branches": 1, "range_cm-1": [2049, 2236], "kinetic_energy_percent": {"C": 71, "N": 29}}], "zero_point_energy_meV_per_atom": 85.1, "vibrational_free_energy_meV_per_atom": {"50 K": 85, "100 K": 83, "200 K": 74, "298 K": 57, "600 K": -28, "1000 K": -193}, "vibrational_entropy_J_per_K_mol_atoms": {"50 K": 1.4, "100 K": 5.1, "200 K": 13.0, "298 K": 19.6, "600 K": 33.6, "1000 K": 45.3}, "isochoric_heat_capacity_J_per_K_mol_atoms": {"50 K": 3.1, "100 K": 8.2, "200 K": 14.6, "298 K": 18.0, "600 K": 21.9, "1000 K": 23.5}, "isochoric_specific_heat_at_298_K_J_per_g_K": 0.309, "mean_on_site_force_constant_N_per_m": {"Er": 262, "C": 875, "O": 215, "N": 494}, "rms_displacement_along_one_axis_at_298_K_Å": {"Er": 0.067, "C": 0.082, "O": 0.077, "N": 0.097}, "rms_displacement_along_one_axis_at_0_K_Å": {"Er": 0.029, "C": 0.057, "O": 0.051, "N": 0.063}, "rms_displacement_by_axis_at_298_K_Å": {"Er": {"c": 0.066, "perpendicular to c": 0.068}, "C": {"c": 0.071, "perpendicular to c": 0.087}, "O": {"c": 0.077, "perpendicular to c": 0.076}, "N": {"c": 0.073, "perpendicular to c": 0.107}}}, "ground_state": {"method": "r²SCAN", "program": "our DFT code", "energy_above_hull_meV_per_atom": 0, "magnetic_order_without_4f_moments": "none"}, "notes_on_the_results": {"notes": ["The zone's boundary is listed only where a wave doubles the cell. The softest mode there has 84% of its kinetic energy on Er, and moves the atoms mostly perpendicular to c.", "The remaining notes are on the crystal's structure and ground state.", "An estimate puts this formula's other structure higher. It rests on a stored DFT result in VASP's r²SCAN, shifted by a fit to the scale of our DFT code's r²SCAN. Only the shift depends on a structure that a learned potential relaxed."]}, "run_times": {"this_property": ["Our DFT code, r²SCAN single point, 29 runs: from 9 s (7 atoms, 192 k-points) to 36 s (14 atoms, 96 k-points) on 4 vCPUs (AMD EPYC), summing to 14 min.", "Our DFT code, r²SCAN single point, 26 runs (28 atoms, 48 k-points): 9 to 24 s each on 16 vCPUs (AMD EPYC), summing to 8.1 min.", "Our DFT code, r²SCAN DFPT permittivity and Born charges with their ground state (7 atoms, 144 k-points, 192-point k-mesh for the field's response in a reduced basis, 896-point k-mesh for the sum of the electric susceptibility): 1.9 min on 4 vCPUs (AMD EPYC).", "phonopy, phonon spectrum and thermal properties from given force constants (7 atoms): 3 s on 4 vCPUs (AMD EPYC).", "phonopy, phonon density of states from given force constants (7 atoms): 2 s on 4 vCPUs (AMD EPYC).", "phonopy, phonon dispersion from given force constants (7 atoms): 2 s on 4 vCPUs (AMD EPYC).", "Together these used 3.2 vCPU-hours."]}}